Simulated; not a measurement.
{"formula": "TiW", "space_group": "Fd-3m", "property": "phonon spectrum", "method": {"name": "harmonic phonons by finite displacements in r²SCAN", "program": "The DFT code for the forces and phonopy 4.13 for the interpolation, with our own scripts for the force constants and sums", "known_error": "In our tests on crystals that r²SCAN makes magnetic metals, the highest optical frequency at Γ, without any longitudinal shift, was typically 4% from the measured one and at worst 19% (12 crystals), but it gave a stable ferromagnet (hcp Co) a large imaginary mode in two programs."}, "notes": ["The force constants are from frozen waves at 6 distinct wavevectors, on a superlattice that is at least 12 Å across.", "The electrons are smeared by 0.15 eV, which weakens any anomaly that comes from the Fermi surface.", "The sums over the modes are given whether or not the crystal survives to each temperature, and leave out anharmonicity, thermal expansion, the electrons' part and the spins' part.", "The k-points can move a metal's low modes far: in our tests a denser mesh raised one by half in one metal, and made a large imaginary one real in another.", "The spectrum is that of this magnetic state, and weak moments that the real metal lacks could hide an instability.", "An instability that the Fermi surface causes between the calculated wavevectors could be missed, as could a weak one to a uniform strain.", "The Debye temperature is that of a Debye spectrum with the same mean frequency, and can lie far from the usual one, which rests on the sound waves.", "The dispersion's lines are in the reciprocal axes of the conventional cell, and run from Γ up to the wave that doubles the primitive cell. A point with * is interpolated, which is least sure for the lowest branches, and can make a real mode imaginary.", "The values leave out spin–orbit coupling.", "The remaining notes are on the crystal's structure and ground state.", "r²SCAN can give a metal moments that are too large, or that the real one lacks, and can choose the wrong order."], "values": {"has_imaginary_modes": false, "highest_frequency_cm-1": 276, "optical_frequencies_at_gamma_cm-1": [123, 123, 123, 189, 189, 189, 266, 266, 266], "frequencies_at_zone_boundary_cm-1": {"L": [98, 98, 116, 116, 128, 144, 179, 179, 188, 252, 252, 252], "X": [116, 116, 119, 119, 152, 152, 172, 172, 249, 249, 250, 250]}, "dispersion_cm-1": {"(ζ, 0, 0)": {"ζ = 0": [0, 0, 0, 123, 123, 123, 189, 189, 189, 266, 266, 266], "ζ = 1/4*": [25, 25, 62, 127, 127, 127, 187, 189, 189, 253, 263, 263], "ζ = 1/2": [54, 54, 110, 132, 132, 138, 188, 188, 199, 236, 257, 257], "ζ = 3/4*": [88, 88, 130, 130, 137, 151, 180, 180, 232, 241, 251, 251], "ζ = 1": [116, 116, 119, 119, 152, 152, 172, 172, 249, 249, 250, 250]}, "(ζ, ζ, 0)": {"ζ = 0": [0, 0, 0, 123, 123, 123, 189, 189, 189, 266, 266, 266], "ζ = 1/4*": [38, 43, 81, 125, 129, 134, 178, 188, 196, 250, 258, 264], "ζ = 1/2": [86, 87, 125, 125, 138, 140, 170, 178, 202, 241, 253, 275], "ζ = 3/4*": [112, 118, 122, 124, 136, 148, 170, 185, 221, 235, 250, 270], "ζ = 1": [116, 116, 119, 119, 152, 152, 172, 172, 249, 249, 250, 250]}, "(ζ, ζ, ζ)": {"ζ = 0": [0, 0, 0, 123, 123, 123, 189, 189, 189, 266, 266, 266], "ζ = 1/8*": [25, 25, 51, 125, 125, 129, 186, 186, 193, 259, 263, 263], "ζ = 1/4*": [53, 53, 94, 127, 127, 136, 181, 181, 193, 256, 258, 258], "ζ = 3/8*": [80, 80, 118, 124, 124, 146, 179, 179, 183, 253, 253, 257], "ζ = 1/2": [98, 98, 116, 116, 128, 144, 179, 179, 188, 252, 252, 252]}}, "density_of_states": {"bin_width_cm-1": 20, "percent_of_modes": [0, 1, 2, 3, 6, 8, 23, 7, 10, 10, 4, 6, 13, 8]}, "mean_frequency_cm-1": 168, "mean_frequency_by_element_cm-1": {"Ti": 211, "W": 125}, "debye_temperature_of_the_mean_frequency_K": 323, "widest_gap_cm-1": 16, "branch_groups": [{"branches": 6, "range_cm-1": [0, 154], "kinetic_energy_percent": {"W": 90, "Ti": 10}}, {"branches": 6, "range_cm-1": [170, 276], "kinetic_energy_percent": {"Ti": 90, "W": 10}}], "zero_point_energy_meV_per_atom": 31.3, "vibrational_free_energy_meV_per_atom": {"50 K": 31, "100 K": 28, "200 K": 9, "298 K": -20, "600 K": -151, "1000 K": -386}, "vibrational_entropy_J_per_K_mol_atoms": {"50 K": 2.7, "100 K": 10.4, "200 K": 23.7, "298 K": 32.8, "600 K": 49.7, "1000 K": 62.3}, "isochoric_heat_capacity_J_per_K_mol_atoms": {"50 K": 6.5, "100 K": 15.7, "200 K": 21.9, "298 K": 23.5, "600 K": 24.6, "1000 K": 24.8}, "isochoric_specific_heat_at_298_K_J_per_g_K": 0.203, "mean_on_site_force_constant_N_per_m": {"Ti": 133, "W": 184}, "rms_displacement_along_one_axis_at_298_K_Å": {"Ti": 0.075, "W": 0.064}, "rms_displacement_along_one_axis_at_0_K_Å": {"Ti": 0.043, "W": 0.029}}, "structure": {"origin_choice": 2, "cell": {"a": 6.366}, "sites": [["Ti", "8a", 0.125, 0.125, 0.125], ["W", "8b", 0.375, 0.375, 0.375]], "relaxed_in": "r²SCAN", "starting_structure": "an ordered model of a disordered alloy, made by putting other elements into a structure from the Materials Project or the Crystallography Open Database and relaxing it with the learned potential PET-OMat"}, "ground_state": {"method": "r²SCAN", "program": "dft", "energy_above_hull_meV_per_atom": 36, "magnetic_order": "ferromagnetic"}, "notes_on_the_results": {"notes": ["The zone's boundary is listed only where a wave doubles the cell. The softest mode there has 97% of its kinetic energy on W, and moves the atoms mostly across the wavevector. W moves furthest.", "The forces are those of its calculated ferromagnetic order at 0 K."]}, "run_times": {"this_property": ["r²SCAN single point (4 atoms, 3,456 k-points, spin-polarised): 9 s on 4 vCPUs (AMD EPYC).", "r²SCAN single point, 9 runs (spin-polarised): from 70 s (4 atoms, 3,456 k-points) to 6.5 min (16 atoms, 864 k-points) on 16 vCPUs (AMD EPYC), summing to 32 min.", "phonopy, phonon spectrum and thermal properties from given force constants (4 atoms): 2 s on 4 vCPUs (AMD EPYC).", "phonopy, phonon density of states from given force constants (4 atoms): 2 s on 4 vCPUs (AMD EPYC).", "phonopy, phonon dispersion from given force constants (4 atoms): 2 s on 4 vCPUs (AMD EPYC).", "Together these used 8.6 vCPU-hours."]}}